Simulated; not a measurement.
{"formula": "CdAl2Te2Se2", "space_group": "P1", "property": "effective masses", "method": {"name": "r²SCAN+rVV10 without spin–orbit coupling or phonons, as the bare bands' conductivity masses, averaged over each edge's carriers at 300 K", "program": "The DFT code and BoltzTraP2 26.3.1", "known_error": "In our tests against HSE06 with spin–orbit coupling, r²SCAN's mean masses were 8% off for the electrons of 12 semiconductors and 13% off for the holes of nine, which were mostly too light."}, "notes": ["A carrier's mass is the harmonic mean over directions.", "The distance to the next band is the least at one k-point, among the states within 0.1 eV of the edge.", "Spin–orbit coupling on its heavy atoms can change the masses markedly.", "Coordinates of k are in the reciprocal axes of the conventional cell.", "The remaining notes are on the crystal's structure and ground state.", "The gap in r²SCAN+rVV10 is typically 20 to 30% too narrow, by our tests."], "caution": "Some of these results are doubtful; see the notes after them.", "structure": {"cell": {"a": 5.953, "b": 6.022, "c": 6.965, "alpha": 114.32, "beta": 114.47, "gamma": 90.21}, "sites": [["Cd", "1a", 0, 0, 0], ["Al", "1a", 0.5025, 0.4677, 0.0066], ["Al", "1a", 0.7276, 0.2385, 0.5041], ["Te", "1a", 0.1347, 0.5877, 0.7221], ["Te", "1a", 0.8833, 0.8513, 0.2861], ["Se", "1a", 0.3962, 0.3838, 0.2713], ["Se", "1a", 0.5955, 0.1207, 0.7388]], "relaxed_in": "r²SCAN+rVV10", "starting_structure": "a calculated one from the Open Quantum Materials Database"}, "values": {"electron_mass_mₑ": 0.22, "electron_masses_by_direction_mₑ": {"at 12° from [1−10]": 0.18, "at 12° from [110]": 0.19, "at 6° from the normal to the ab plane": 0.42}, "electron_density_of_states_mass_mₑ": 0.23, "effective_density_of_conduction_states_at_300_K_per_cm3": 2.8e+18, "conduction_bottom_at": "Γ", "distance_to_the_next_conduction_band_eV": 0.56, "hole_mass_mₑ": 1.0, "hole_masses_by_direction_mₑ": {"at 19° from [1−11]": 0.46, "at 16° from a": 2.3, "at 20° from [011]": 2.7}, "hole_density_of_states_mass_mₑ": 2.3, "effective_density_of_valence_states_at_300_K_per_cm3": 8.8e+19, "valence_top_at": "near k = (−0.02, 0.33, 0.13)", "distance_to_the_next_valence_band_eV": 0.12}, "ground_state": {"method": "r²SCAN+rVV10", "program": "dft", "energy_above_hull_meV_per_atom": 18, "magnetic_order": "none"}, "notes_on_the_results": {"notes": ["With spin–orbit coupling the valence top is at Γ, so the holes' masses may differ from these."]}, "run_times": {"this_property": ["r²SCAN+rVV10 single point with band energies, 5 runs (7 atoms, 4×4×4 k-mesh): from 10 s (bands at 268 k-points) to 32 s (bands at 320 k-points) on 16 vCPUs (Intel Xeon), summing to 83 s.", "r²SCAN+rVV10 single point with band energies (7 atoms, 4×4×4 k-mesh, bands at 1 k-point): 14 s on 4 vCPUs (Intel Xeon).", "BoltzTraP2, band interpolation and Boltzmann transport (7 atoms, 4 bands, 673 irreducible k-points): 11 s on 4 vCPUs (AMD EPYC).", "Together these used 24 vCPU-minutes."]}}